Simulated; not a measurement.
{"formula": "GeSi", "space_group": "F-43m", "property": "a dopant's or impurity's charge states, levels and formation energy", "of": {"defect": "O on Ge's site"}, "series": ["Guests on Ge's site in GeSi (F-43m)", "O on Ge's site in different crystals"], "results": {"r²SCAN": {"method": {"name": "r²SCAN supercell at one k-point, searched from several starting structures in PBEsol, corrected for its size, and set against HSE06's band edges, with the energies of the states that are stable or nearly so from a larger supercell of 128 atoms at four k-points", "program": "VASP 6.6.1 for the supercells and the alignment of the band edges, and our DFT code for the host's permittivities, gap in HSE06 and competing phases, with our own scripts for the search, the relaxations and the size correction", "known_error": "As it's run here, against 16 measured levels of s and p elements on a site (12 in Si or Ge), this method was 0.09 eV off on average, or 7% of the gap (34% at worst), where guessing mid-gap is 31% off. That passed our mark. It gave no value for 2 more. The tests of the method as it's run here weren't blind: the calculation, and our rules for which values count, were refined after results on those cases had been seen, though nothing was fitted to them. Formation energies were checked only for 8 interstitial 3d metals in Si, and were 0.43 eV (16%) from measured ones on average, and mostly too low.", "formation_energies": "They are VASP's, all raised by 0.10 eV, which is our DFT code's difference from it on single points at a charge of 0, each with its own elements. That is because VASP's PAW files here are lighter."}, "values": {"host_band_gap_in_HSE06_eV": 1.09, "stable_charges": [0, -1], "further_charges_may_be_stable": true, "transition_levels": [{"charges": "0/-1", "above_valence_band_eV": 0.61, "below_conduction_band_eV": 0.48}], "formation_energy_with_fermi_level_at_valence_band_top_eV": {"0": 4.02, "-1": 4.63, "-2": 5.78, "-3": 7.49}, "formation_energy_with_fermi_level_in_mid_gap_eV": 4.02, "growth_for_these_energies": {"favours_the_defect": "most", "chemical_potentials_from_elements_at_0_K_eV": {"O": -4.53, "Ge": 0.0}, "in_equilibrium_with": ["the phases into which the crystal would decompose, in its place", "elemental Ge", "elemental Si", "solid SiO₂ from the Materials Project"]}, "unpaired_electrons": {"0": 0, "-1": 1}}, "bader_charges": {"method": "Bader's partition of r²SCAN's density in our DFT code, on VASP's structures and spins, in units of e. They are usually much smaller than formal charges.", "by_the_cell's_charge": {"0": {"guest": -1.7, "atom_that_it_replaces": -0.35, "nearest_neighbours": [{"element": "Si", "count": 2, "mean_charge": 1.09, "in_the_perfect_crystal": 0.35}]}, "−1": {"guest": -1.71, "atom_that_it_replaces": -0.35, "nearest_neighbours": [{"element": "Si", "count": 2, "mean_charge": 1.05, "in_the_perfect_crystal": 0.35}]}}}, "second_code": {"method": "Our DFT code repeated the stable states in r²SCAN as single points on VASP's structures and spins, with its own PAW files and its own energies of the elements. It then searched each for a lower electronic state, with the spin free and the atoms held. The structures, the band edges, any change in a larger supercell and any hydrogen-like estimate are taken from the first calculation, so those aren't checked.", "levels_above_valence_band": {"(0/−1)": {"VASP_eV": 0.61, "dft_eV": 0.62, "difference_as_percent_of_the_gap": 1.3}}, "formation_energy_from_the_elements_in_mid_gap": {"VASP_eV": -0.61, "dft_eV": -0.51, "difference_as_percent": 15.8}, "search_by_charge": {"0": "It found no state more than 0.05 eV lower.", "−1": "It found no state more than 0.05 eV lower."}}, "g0w0": {"method": "Our DFT code ran G₀W₀ from r²SCAN, without spin–orbit coupling, on the host's own cell, with a k-mesh of 4×4×4, and on the defect's closed shells, with the supercell's 54 sites and one k-point. A closed shell's quasiparticle gives the level with the atoms held, and our own code corrects that for the cell's size, taking its charge as a point. VASP's energy of the relaxation that follows is added where an electron leaves, and subtracted where one arrives. A level that takes several electrons at once is the mean of its steps. These levels weren't converged in the cell's size or checked against measurements, and a d or f level can depend strongly on the functional from which G₀W₀ starts.", "host's_gap_eV": 1.18, "levels": {"(0/−1)": {"r²SCAN's_level_as_percent_of_HSE06's_gap": 56, "G₀W₀'s_level_above_its_valence_band_eV": 0.71, "as_percent_of_its_gap": 60, "steps": [{"from_charge": 0, "to_charge": -1, "G₀W₀'s_level_with_the_atoms_held_eV": 1.22, "r²SCAN's_relaxation_energy_eV": 0.17, "further_fall_to_the_orientation_as_found_eV": 0.35, "note": "That relaxation is to the final state as relaxed again from its copy nearest the initial structure. The further fall is probably an artefact of this supercell and its k-point. It enters the level as a relaxation does, since the larger supercell's change counts from the orientation as found.", "change_in_a_larger_supercell_eV": 0.01}]}}}}, "HSE06": {"method": {"name": "HSE06 supercell at one k-point, with the atoms relaxed from where r²SCAN left them after a search in PBEsol, and corrected for its size, with r²SCAN's changes of energy in a larger supercell of 128 atoms at four k-points", "program": "Our DFT code, after the semilocal runs in VASP 6.6.1, with our own scripts for the search, the relaxations and the size correction", "known_error": "As it's run here, against 18 measured levels of s and p elements on a site (13 in Si or Ge), this method was 0.08 eV off on average, or 9% of the gap (36% at worst), and mostly too high, where guessing mid-gap is 32% off. That passed our mark. The tests of the method as it's run here weren't blind: the calculation, and our rules for which values count, were refined after results on those cases had been seen, though nothing was fitted to them."}, "values": {"host_band_gap_eV": 1.09, "stable_charges": [0, -1], "further_charges_may_be_stable": true, "transition_levels": [{"charges": "0/-1", "above_valence_band_eV": 0.57, "below_conduction_band_eV": 0.52}], "capture_of_a_carrier": {"check_of_the_relaxation_energy": {"method": "r²SCAN in VASP, on its own structures, corrected for each cell's size", "in_the_first_supercell_at_one_k_point_eV": 0.09, "in_128_atoms_with_four_k_points_eV": 0.11}, "charge_before": -1, "captures": "hole", "zero_phonon_line_eV": 0.57, "relaxation_energy_eV": 0.2, "mean_phonon_energy_meV": null, "huang_rhys_factor": null, "classical_barrier_to_nonradiative_capture_eV": 0.17, "emission_peak_if_radiative_eV": 0.37, "emission_width_at_300_K_eV": null}}}, "DD-RSH-CAM": {"method": {"name": "DD-RSH-CAM supercell at one k-point, with the atoms relaxed from where r²SCAN left them after a search in PBEsol, and corrected for its size, with r²SCAN's changes of energy in a larger supercell of 128 atoms at four k-points", "program": "Our DFT code, after the semilocal runs in VASP 6.6.1, with our own scripts for the search, the relaxations and the size correction", "known_error": "As it's run here, against 16 measured levels of s and p elements on a site (13 in Si or Ge), this method was 0.10 eV off on average, or 10% of the gap (42% at worst), and mostly too high, where guessing mid-gap is 31% off. That passed our mark. It gave no value for 2 more. The tests of the method as it's run here weren't blind: the calculation, and our rules for which values count, were refined after results on those cases had been seen, though nothing was fitted to them."}, "values": {"host_band_gap_eV": 1.01, "stable_charges": [0, -1], "further_charges_may_be_stable": true, "transition_levels": [{"charges": "0/-1", "above_valence_band_eV": 0.5, "below_conduction_band_eV": 0.51}], "capture_of_a_carrier": {"check_of_the_relaxation_energy": {"method": "r²SCAN in VASP, on its own structures, corrected for each cell's size", "in_the_first_supercell_at_one_k_point_eV": 0.17, "in_128_atoms_with_four_k_points_eV": 0.11, "note": "If the defect's level is nearly degenerate, those four can hide a real Jahn–Teller distortion, and that cell's value may itself be too low."}, "doubt": "In r²SCAN a larger supercell with four k-points makes the relaxation energy 35% lower. If the defect's level is nearly degenerate, those four can hide a real Jahn–Teller distortion, and that cell's value may itself be too low. Neither cell's value is known to be right. This capture's own is the first cell's, so it and the distance, Huang–Rhys factor, barrier and emission that go with it can't be trusted. The zero-phonon line doesn't depend on it.", "charge_before": 0, "captures": "electron", "zero_phonon_line_eV": 0.51, "relaxation_energy_eV": 0.15, "mean_phonon_energy_meV": 38, "huang_rhys_factor": null, "classical_barrier_to_nonradiative_capture_eV": null, "emission_peak_if_radiative_eV": null, "emission_width_at_300_K_eV": null}}}}, "formation_energy_from_the_elements_in_mid_gap": {"about": "The guest comes from its element at 0 K, and any atom that it replaces returns to its own, so no compound limits their chemical potentials. The Fermi level is in the middle of HSE06's gap, and each method has its own lowest charge there. The elements have r²SCAN's structures and magnetic orders in each method, but for weak moments and moves worth under 0.05 eV, and any change that r²SCAN found in a larger supercell is added in each. Unless it's noted otherwise, the r²SCAN and rev-vdW-DF2 values are VASP's, shifted by our DFT code's difference from it on single points in r²SCAN. The HSE06 value comes from the same code and supercells as its levels, with no dispersion forces. The rev-vdW-DF2 value comes from single points in VASP on r²SCAN's structures and spins, at each charge within 0.5 eV of the lowest in r²SCAN. HSE06's and rev-vdW-DF2's formation energies haven't been checked against measurements. The charge in mid-gap is 0 in r²SCAN, 0 in HSE06, −1 in rev-vdW-DF2.", "r²SCAN": {"program": "VASP, shifted towards our DFT code", "charge": 0, "energy_eV": -0.51}, "HSE06": {"program": "our DFT code", "charge": 0, "energy_eV": -0.16, "by_charge_with_fermi_level_at_valence_band_top_eV": {"0": -0.16, "−1": 0.41}}, "rev-vdW-DF2": {"program": "VASP, shifted towards our DFT code", "charge": -1, "energy_eV": -1.07}, "agreement": {"on_the_sign": "they agree", "spread_eV": 0.91, "spread_as_percent_of_the_mean_size": 157}}, "explaining_quantities": {"about": "These are for the first supercell, and the charges that came out stable, except those whose energy is only an estimate. Each functional relaxes from the last one's structure, and stops once it's predicted to gain under 8 meV more (16 in r²SCAN, after its first step), so distances may be a few hundredths of an Å off its own minimum, or still the last one's. One k-point can split bonds that should be equal, by as much as 6% for a soft centre in a narrow gap, and so a splitting of that size doesn't show a real distortion. A guest's move off its site may be false too. Orbitals are Kohn–Sham ones at the supercell's one k-point, which misses the band edges, and count from that functional's own valence-band top with no correction for the cell's charge, so they aren't transition levels. The nearest atoms needn't all be bonded.", "host_band_edges_on_r²SCAN's_structure_with_the_mean_potentials_aligned": {"r²SCAN": {"valence_band_top_eV": 0.0, "conduction_band_bottom_eV": 0.78}, "HSE06": {"valence_band_top_eV": -0.21, "conduction_band_bottom_eV": 0.89}}, "host_static_permittivity_in_r²SCAN_principal_values": [13.0, 13.0, 13.0], "r²SCAN": {"moments_and_shares": "within VASP's atomic spheres", "nearest_atoms_of_the_replaced_atom_Å": {"Si": [2.4, 2.4, 2.41, 2.4]}, "by_charge": {"0": {"nearest_atoms_Å": {"Si": [1.7, 1.71, 3.07, 3.08]}, "largest_move_of_a_host_atom_Å": 0.37, "the_cell's_moment_μB": 0, "highest_filled_orbital": {"eV": -0.28, "percent_on_the_guest": 3}, "lowest_empty_orbital": {"eV": 0.8, "percent_on_the_guest": 1}}, "-1": {"nearest_atoms_Å": {"Si": [1.69, 1.69, 3.05, 3.06]}, "guest_off_its_site_Å": 1.26, "largest_move_of_a_host_atom_Å": 0.52, "the_cell's_moment_μB": 1, "moment_on_the_guest_μB": 0.01, "highest_filled_orbital": {"eV": -0.18, "percent_on_the_guest": 2}, "lowest_empty_orbital": {"eV": 0.32, "percent_on_the_guest": 2}}}}, "HSE06": {"moments_and_shares": "Hirshfeld's and Voronoi's, in our DFT code", "nearest_atoms_of_the_replaced_atom_Å": {"Si": [2.4, 2.4, 2.41, 2.4]}, "by_charge": {"0": {"nearest_atoms_Å": {"Si": [1.7, 1.7, 3.08, 3.09]}, "largest_move_of_a_host_atom_Å": 0.37, "the_cell's_moment_μB": 0, "highest_filled_orbital": {"eV": -0.35, "percent_on_the_guest": 2}, "lowest_empty_orbital": {"eV": 1.12, "percent_on_the_guest": 3}}, "-1": {"nearest_atoms_Å": {"Si": [1.68, 1.68, 3.04, 3.05]}, "guest_off_its_site_Å": 1.26, "largest_move_of_a_host_atom_Å": 0.51, "the_cell's_moment_μB": 1, "moment_on_the_guest_μB": 0.02, "highest_filled_orbital": {"eV": -0.23, "percent_on_the_guest": 3}, "lowest_empty_orbital": {"eV": 0.56, "percent_on_the_guest": 3}}}}, "DD-RSH-CAM": {"moments_and_shares": "Hirshfeld's and Voronoi's, in our DFT code", "nearest_atoms_of_the_replaced_atom_Å": {"Si": [2.4, 2.4, 2.41, 2.4]}, "by_charge": {"0": {"nearest_atoms_Å": {"Si": [1.68, 1.68, 3.06, 3.06]}, "largest_move_of_a_host_atom_Å": 0.39, "the_cell's_moment_μB": 0, "highest_filled_orbital": {"eV": -0.34, "percent_on_the_guest": 2}, "lowest_empty_orbital": {"eV": 1.07, "percent_on_the_guest": 3}}, "-1": {"nearest_atoms_Å": {"Si": [1.67, 1.67, 3.03, 3.03]}, "guest_off_its_site_Å": 1.25, "largest_move_of_a_host_atom_Å": 0.51, "the_cell's_moment_μB": 1, "moment_on_the_guest_μB": 0.02, "highest_filled_orbital": {"eV": -0.25, "percent_on_the_guest": 3}, "lowest_empty_orbital": {"eV": 0.48, "percent_on_the_guest": 3}}}}}, "structure": {"host": {"relaxed_in": "r²SCAN", "relaxed_by": "our DFT code", "cell": {"a": 5.547}, "sites": [["Ge", "4a", 0, 0, 0], ["Si", "4c", 0.25, 0.25, 0.25]], "starting_structure": "a calculated one from the Materials Project"}, "defect_in_r²SCAN": {"supercell_vectors_Å": [[-8.32, 0.0, 8.32], [0.0, 8.32, 8.32], [-8.32, 8.32, 0.0]], "the_16_nearest_atoms_from_the_guest_by_charge_Å": {"0": [["Si", -1.14, 0.53, -1.15], ["Si", 1.15, 0.54, 1.14], ["Si", -1.27, -2.49, 1.27], ["Si", 1.29, -2.49, -1.29], ["Ge", -0.04, 1.84, 2.75], ["Ge", -2.75, 1.83, 0.04], ["Ge", 0.05, 1.84, -2.76], ["Ge", 2.76, 1.83, -0.06], ["Ge", -2.61, -0.94, -2.62], ["Ge", 2.63, -0.93, 2.62], ["Si", -1.41, 3.28, 1.41], ["Si", 1.42, 3.28, -1.43], ["Ge", -2.68, -1.03, 2.68], ["Ge", 2.69, -1.03, -2.7], ["Si", -1.39, 0.39, 4.12], ["Si", -4.12, 0.39, 1.39]], "-1": [["Si", 1.17, -0.33, -1.17], ["Si", -1.17, -0.33, 1.17], ["Si", -1.02, 2.69, -1.02], ["Si", 1.03, 2.69, 1.03], ["Ge", -0.04, -1.59, -2.8], ["Ge", -2.8, -1.59, -0.04], ["Ge", 2.81, -1.59, 0.05], ["Ge", 0.05, -1.59, 2.81], ["Si", -1.42, -2.99, -1.43], ["Si", 1.44, -2.98, 1.43], ["Ge", -2.64, 1.19, 2.65], ["Ge", 2.65, 1.18, -2.64], ["Ge", -2.61, 1.39, -2.61], ["Ge", 2.62, 1.4, 2.61], ["Ge", 0.01, -4.3, 0.0], ["Si", -4.09, -0.07, -1.38]]}}}, "notes": {"on all the methods": ["Charges from +2 to −4 were calculated, in a supercell of 54 atoms whose images lie 11.8 Å apart. There, at one mean-value k-point, away from Γ, VASP relaxed 70 defect structures with PBEsol, and then, with r²SCAN, the best at each charge that the defect held. A relaxation stops, often at its first step in the second functional, once it is predicted to gain under 4 meV more in the first or 8 meV in the second (16 after its first step), and that gain is counted. One that runs out of steps may have up to 50 meV left. The size correction (after Kumagai and Oba) uses a static permittivity of 13.0. Of the structures in PBEsol, 36 began from random distortions, at charges of 0, −1 and −2. Where PBEsol left other forms near the best there, the lowest few were relaxed in r²SCAN too. Last, four in PBEsol began from the best structure of a nearby charge. That stage, with its finds carried to nearby charges, lowered the first supercell's own state by 0.37 eV at −1.", "Only the nearest neighbours are listed, so longer bonds may be left out.", "Every value leaves out spin–orbit coupling, which in r²SCAN narrows the host's gap by 0.06 eV (7%).", "The host was relaxed with its symmetry kept. On a coarser k-mesh that both codes took, VASP's gap with the supercell's PAW files differs from our DFT code's in HSE06 by +0.009 eV (+0.9%), and in DD-RSH-CAM by +0.058 eV (+5.8%). The conduction-band bottom is set by our DFT code's gap, so depths below it from VASP's cells would change by as much against VASP's own.", "DD-RSH-CAM's share of exact exchange comes from the electronic permittivity in r²SCAN, and wasn't made self-consistent. Fitted to the screening in the random-phase approximation on r²SCAN's bands, its inverse range is 1.22 Å⁻¹.", "The search can still miss a lower structure. In 91 settled defects of a random sample, twelve further random starting structures at each charge that they held lowered the least energy at some Fermi level by over 0.1 eV in 11, in r²SCAN's first supercell. The median of those falls was 0.4 eV (17% of the gap), and the largest 1.9 eV. Counting unstable charges too, 27 of 424 states fell by over 0.1 eV. This record's values include no such further random structures.", "At a charge of −1, the stage with random starts replaced the search's earlier state, for a gain of under 0.5 eV. That earlier state didn't go on to any larger supercell or hybrid, where it could be the lower. ", "To scale any error here, 0.1 eV is 9.1% of this crystal's gap in HSE06. The tests and other runs of ours that the methods' notes cite mostly used earlier builds of the programs."], "on r²SCAN": ["Aligned by the mean electrostatic potential, HSE06's valence-band top lies 0.21 eV below r²SCAN's, and its conduction-band bottom 0.11 eV above r²SCAN's, whose gap is 0.78 eV with the supercell's settings. Unless it is said below, a deep level stays put while those edges move, so its depth changes by that edge's shift.", "With r²SCAN, VASP also relaxed the states that are stable or nearly so in a larger supercell, of 128 atoms whose images lie 15.7 Å apart, and corrected them likewise. That changed their energies by +0.11 eV at 0, +0.12 eV at −1 and +0.61 eV at −2. In that cell they and the perfect crystal were last relaxed with four k-points in place of one, which by itself changed their energies by up to 0.35 eV. The results include those changes, while the structures and the relaxation that follows a capture are the first cell's. Any other charge takes the change of the nearest one that was repeated. Counting from the valence-band top, the first cell alone gave (0/−1) at 0.60 eV; (−1/−2) at 0.66 eV. A still larger cell might move the formation energy by up to as much again, either way.", "At a charge of 0, it has 2 Si at 1.71 Å, where Ge had 4 Si at 2.40 Å (of which 2 Si are now 3.08 Å away), and lies 1.0 Å off the site. At a charge of −1, with one unpaired electron and 47% of the atoms' spin on two Si, it has 2 Si at 1.69 Å, where Ge had 4 Si at 2.40 Å (of which 2 Si are now 3.05 Å away), and lies 1.3 Å off the site.", "These energies put the crystal 14 meV per atom above its competing phases of other formulas, which is within the functional's error, so it is taken as level with them, which narrows the chemical potentials' range or fixes them.", "At a charge of −1 the defect can capture a hole from the valence-band top, which frees 0.61 eV. The atoms then move, by 1.2 amu^½ Å in mass-weighted distance, and give 0.09 eV to phonons, so the emission peaks at 0.52 eV. The two states' parabolas cross 0.73 eV up, which is the classical barrier to capture without light. Any error in HSE06's gap passes into these energies. The two charges' structures weren't found in matching places and orientations, and copies that are alike in the crystal can differ in energy in this supercell at its one k-point. So the final state was relaxed again from its copy nearest the initial structure, and ended 0.40 eV higher. The forces lead towards that copy, so the relaxation and distance above are to it. With the atoms held, the captured hole's level lies near its band as the supercell's own run has that, which needn't be at the edge from which these energies count. So it may be mixed with that band's states, which would weaken the forces, and the phonons' energy, the Huang–Rhys factor and any emission's width aren't settled. In our tests of an earlier version of this method in GaN, emission peaks were 0.15 to 0.9 eV too low, or 4 to 26% of its gap.", "By a count of its electrons it could be a donor, but no run at a positive charge gave a state that is counted. r²SCAN's valence band lies above HSE06's, and may cover a donor level. So any level near that band may be wrong, and a positive charge may be stable.", "With the Fermi level at the valence-band top, the formation energy is 9.00 eV at a charge of −4. By these runs that charge is never stable, and in a larger cell the defect may not keep it.", "O₂ is taken as no richer than at 1000 K and 1 bar, and all else is at 0 K.", "The chemical potentials rest on energies at 0 K in r²SCAN, by our DFT code, of the elements, the host and any competing phases, each relaxed within its symmetry and searched for lower magnetic states in small cells. Those phases were picked from lists of known and predicted crystals by earlier calculations and learned potentials' estimates, so one may have been missed. Unmeasured cells that seem to be only the host with a little of the guest weren't counted."], "on HSE06": ["Our DFT code then relaxed the perfect cell and five of the defect's structures in HSE06, on the same lattice. The perfect cell's atoms hardly moved. The valence-band top is the perfect cell's highest level, moved by HSE06's step from its k-point to the true top, and the gap of 1.1 eV is HSE06's by our DFT code.", "At each structure's end our DFT code searched for a lower electronic state, with the net spin free. The atoms were held in that search, so it can miss a state that is lower only once they have moved. For the states that count it found none more than 0.03 eV lower.", "With r²SCAN, VASP also relaxed the states that are stable or nearly so in a larger supercell, of 128 atoms whose images lie 15.7 Å apart, and corrected them likewise. That changed their energies by +0.11 eV at 0, +0.12 eV at −1 and +0.61 eV at −2. In that cell they and the perfect crystal were last relaxed with four k-points in place of one, which by itself changed their energies by up to 0.35 eV. HSE06 wasn't run in that cell, and its energies at those charges are given the same changes. Any other charge takes the change of the nearest one that was repeated.", "As the Fermi level rises through the gap, the defect's charge goes from 0 to −1. (0/−1) lies 0.57 eV above the valence-band top and 0.52 eV below the conduction-band bottom. No positive state was found to be stable in the gap.", "Counting from the valence-band top, the study from r²SCAN's energies, in the same gap, has (0/−1) at 0.61 eV.", "At a charge of 0, it has 2 Si at 1.70 Å, where Ge had 4 Si at 2.40 Å (of which 2 Si are now 3.08 Å away), and lies 1.0 Å off the site. At a charge of −1, with one unpaired electron and 42% of the atoms' spin on two Si, it has 2 Si at 1.68 Å, where Ge had 4 Si at 2.40 Å (of which 2 Si are now 3.05 Å away), and lies 1.3 Å off the site.", "The defect's own relaxation in HSE06 gained 0.01 eV at 0, 0.02 eV at −1, 0.03 eV at −2, 0.02 eV at −3 and 0.03 eV at −4.", "At a charge of −1 the defect can capture a hole from the valence-band top, which frees 0.57 eV. The atoms then move, by 2.1 amu^½ Å in mass-weighted distance, and give 0.20 eV to phonons, so the emission peaks at 0.37 eV. The two states' parabolas cross 0.17 eV up, which is the classical barrier to capture without light. Any error in HSE06's gap passes into these energies. The two charges' structures weren't found in matching places and orientations, and copies that are alike in the crystal can differ in energy in this supercell at its one k-point. So the final state was relaxed again from its copy nearest the initial structure, and ended 0.35 eV higher. The forces lead towards that copy, so the relaxation and distance above are to it. With the atoms held, the captured hole's level lies near its band as the supercell's own run has that, which needn't be at the edge from which these energies count. So it may be mixed with that band's states, which would weaken the forces, and the phonons' energy, the Huang–Rhys factor and any emission's width aren't settled. This hybrid's light, as it's calculated here, wasn't checked against measurement.", "The study in r²SCAN has this doubt. By a count of its electrons it could be a donor, but no run at a positive charge gave a state that is counted. r²SCAN's valence band lies above HSE06's, and may cover a donor level. So any level near that band may be wrong, and a positive charge may be stable."], "on DD-RSH-CAM": ["Our DFT code then relaxed the perfect cell and five of the defect's structures in DD-RSH-CAM, on the same lattice. The perfect cell's atoms hardly moved. The valence-band top is the perfect cell's highest level, moved by DD-RSH-CAM's step from its k-point to the true top, and the gap of 1.0 eV is DD-RSH-CAM's by our DFT code. DD-RSH-CAM's share of exact exchange falls from 100% at short range to 8% at long range, which is the inverse of the crystal's electronic permittivity, and is half way between at 0.4 Å.", "At each structure's end our DFT code searched for a lower electronic state, with the net spin free. The atoms were held in that search, so it can miss a state that is lower only once they have moved. For the states that count it found none more than 0.03 eV lower.", "With r²SCAN, VASP also relaxed the states that are stable or nearly so in a larger supercell, of 128 atoms whose images lie 15.7 Å apart, and corrected them likewise. That changed their energies by +0.11 eV at 0, +0.12 eV at −1 and +0.61 eV at −2. In that cell they and the perfect crystal were last relaxed with four k-points in place of one, which by itself changed their energies by up to 0.35 eV. DD-RSH-CAM wasn't run in that cell, and its energies at those charges are given the same changes. Any other charge takes the change of the nearest one that was repeated.", "As the Fermi level rises through the gap, the defect's charge goes from 0 to −1. (0/−1) lies 0.50 eV above the valence-band top and 0.51 eV below the conduction-band bottom. No positive state was found to be stable in the gap.", "Counting from the valence-band top, the study from r²SCAN's energies, in HSE06's gap of 1.1 eV, has (0/−1) at 0.61 eV. That puts (0/−1) 0.48 eV below HSE06's conduction-band bottom.", "At a charge of 0, it has 2 Si at 1.68 Å, where Ge had 4 Si at 2.40 Å (of which 2 Si are now 3.06 Å away), and lies 1.0 Å off the site. At a charge of −1, with one unpaired electron and 40% of the atoms' spin on two Si, it has 2 Si at 1.67 Å, where Ge had 4 Si at 2.40 Å (of which 2 Si are now 3.03 Å away), and lies 1.3 Å off the site.", "The defect's own relaxation in DD-RSH-CAM gained 0.03 eV at 0, 0.04 eV at −1, 0.05 eV at −2, 0.04 eV at −3 and 0.05 eV at −4.", "At a charge of 0 the defect can capture an electron from the conduction-band bottom, which frees 0.51 eV. The atoms then move, by 1.9 amu^½ Å in mass-weighted distance, and give 0.15 eV to phonons. Of that relaxation, 0.02 eV is the correction for the cell's size, mostly for the ions' polarisation beyond it. The motion and its forces are only those within the cell. By the forces that set off that motion, the phonons' mean energy is 38 meV. Any error in DD-RSH-CAM's gap passes into these energies. The two charges' structures weren't found in matching places and orientations, and copies that are alike in the crystal can differ in energy in this supercell at its one k-point. So the final state was relaxed again from its copy nearest the initial structure, and ended 0.41 eV higher. The forces lead towards that copy, so the relaxation and distance above are to it. This hybrid's light, as it's calculated here, wasn't checked against measurement. In r²SCAN a larger supercell with four k-points makes the relaxation energy 35% lower. If the defect's level is nearly degenerate, those four can hide a real Jahn–Teller distortion, and that cell's value may itself be too low. Neither cell's value is known to be right. This capture's own is the first cell's, so it and the distance, Huang–Rhys factor, barrier and emission that go with it can't be trusted. The zero-phonon line doesn't depend on it.", "The study in r²SCAN has this doubt. By a count of its electrons it could be a donor, but no run at a positive charge gave a state that is counted. r²SCAN's valence band lies above HSE06's, and may cover a donor level. So any level near that band may be wrong, and a positive charge may be stable."]}, "run_times": ["HSE06 single point, with a search for lower states, in our DFT code (54 atoms): 15 s on one H100.", "HSE06 relaxation, with a search for lower states, in our DFT code, 2 runs (54 atoms): 11 to 22 s each on one H200.", "HSE06 band edges of the host in our DFT code (2 atoms): 9 s on 16 vCPUs (AMD EPYC).", "HSE06 relaxation, with a search for lower states, in our DFT code, 3 runs (54 atoms): 260 to 1,199 s each on 8 vCPUs (AMD EPYC).", "HSE06 relaxation, with a search for lower states, in our DFT code, 2 runs (54 atoms): 17 to 21 s each on one H100.", "DD-RSH-CAM single point, with a search for lower states, in our DFT code (54 atoms): 23 s on one H100.", "DD-RSH-CAM relaxation, with a search for lower states, in our DFT code, 2 runs (54 atoms): 20 to 24 s each on one H100.", "DD-RSH-CAM band edges of the host in our DFT code (2 atoms): 17 s on 16 vCPUs (AMD EPYC).", "DD-RSH-CAM relaxation, with a search for lower states, in our DFT code, 3 runs (54 atoms): 21 to 28 s each on one H200.", "DD-RSH-CAM relaxation, with a search for lower states, in our DFT code, 2 runs (54 atoms): 1,419 to 1,480 s each on 8 vCPUs (AMD EPYC, Intel Xeon).", "HSE06 single point, with a search for lower states, in our DFT code (54 atoms): 10 s on one H200.", "DD-RSH-CAM single point, with a search for lower states, in our DFT code (54 atoms): 22 s on one H200.", "HSE06 single point of a reference in our DFT code, 2 runs (2 atoms): 10 to 20 s each on 8 vCPUs (AMD EPYC).", "r²SCAN single point, with a search for lower states, in our DFT code, 3 runs (54 atoms): 35 to 60 s each on 8 vCPUs (AMD EPYC).", "r²SCAN single point of a reference in our DFT code, 2 runs (2 atoms): 4 to 9 s each on 8 vCPUs (AMD EPYC).", "G₀W₀ of the host in our DFT code (2 atoms): 5 s on 16 vCPUs (AMD EPYC).", "G₀W₀ of a doped supercell in our DFT code (54 atoms): 50 s on 16 vCPUs (AMD EPYC)."]}